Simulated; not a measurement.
{"formula": "K2Ca2USe6", "space_group": "C2/m", "property": "orbital make-up of the electronic states", "method": {"name": "r²SCAN+rVV10, with Löwdin's projections of the states", "program": "our DFT code", "known_error": "In our tests on 61 crystals, our DFT code and VASP agreed within 0.05 eV on a centre and 1 point on a share nine times in ten, but another choice of orbitals often changes a share by 10 to 60% of itself, and typically moves a centre by 0.1 eV, or by 0.3 for an early metal's d and 0.7 for a metal's p."}, "notes": ["Our DFT code projects the states on free atoms' orbitals, made orthogonal by Löwdin's method, and our own script averages over energy, so counts and shares are approximate.", "A shell's centre is the mean energy of the middle 80% of its filled states, over all its element's atoms, and its marks are the means around their 10% and 90% points. Its count includes its share of the bonds, so a formally empty shell has one too.", "Energies are from the valence-band top, and states are counted down to −12 eV, or −17 for K 3p, U 6d and Se 4p. A shell may have gaps between its marks, so its centre is a mean and needn't be a level. Weight in a distant band can pull a mark far out, and the centre too.", "In reality the 5f states of U are much changed by spin–orbit coupling and by correlation, which are left out, so their figures are only a rough guide.", "The shares of the highest filled and the lowest empty state are means over any states that are degenerate with them. Those within 0.3 eV can differ, since a flatter band nearby can outweigh that state.", "The rest of the states lies in shells that aren't named, such as most elements' outer s, or in no orbital, as between the atoms. Most metals' empty p shells aren't projected on, so their neighbours' counts and shares take in part of that weight.", "The empty d shell of Ca is projected on for the shares, and not for the counts.", "The d shells of Ca and U are wide enough to take in part of the neighbours' states, so their weight in the filled states can be too high.", "These states are calculated without spin–orbit coupling, which would split Se 4p.", "The remaining notes are on the crystal's structure and ground state.", "With spin–orbit coupling a gap in r²SCAN+rVV10 is usually too narrow, so it needn't be nearer the real one than the gap without."], "caution": "The crystal's structure or ground state is in some doubt; see the notes after the results.", "structure": {"cell": {"a": 7.243, "b": 12.372, "c": 8.01, "beta": 108.28}, "sites": [["K", "4g", 0, 0.1745, 0], ["Ca", "4h", 0, 0.3338, 0.5], ["U", "2c", 0, 0, 0.5], ["Se", "4i", 0.2351, 0, 0.2969], ["Se", "8j", 0.2257, 0.1536, 0.7049]], "relaxed_in": "r²SCAN+rVV10", "starting_structure": "a calculated one from the Alexandria database"}, "values": {"filled_shells": {"K 3p": {"electrons_per_atom": 6.0, "centre_eV": -13.0, "lower_mark_eV": -13.1, "upper_mark_eV": -12.8}, "U 6d": {"electrons_per_atom": 2.9, "centre_eV": null, "lower_mark_eV": null, "upper_mark_eV": -1.6}, "U 5f": {"electrons_per_atom": 2.8, "centre_eV": -0.85, "lower_mark_eV": -1.5, "upper_mark_eV": -0.6}, "Se 4p": {"electrons_per_atom": 4.8, "centre_eV": -1.3, "lower_mark_eV": -2.4, "upper_mark_eV": -0.4}}, "shares_within_0.3_eV_of_the_valence_band_top_percent": {"Se 4p": 91, "Ca 3d": 5, "U 5f": 2, "the rest": 2}, "shares_within_0.3_eV_of_the_conduction_band_bottom_percent": {"U 5f": 99}, "shares_of_the_highest_filled_state_percent": {"Se 4p": 94, "Ca 3d": 4, "the rest": 2}, "shares_of_the_lowest_empty_state_percent": {"U 5f": 99, "Ca 3d": 1}}, "ground_state": {"method": "r²SCAN+rVV10", "program": "our DFT code", "energy_above_hull_meV_per_atom": 75, "magnetic_order": "none"}, "notes_on_the_results": {"notes": ["Part of U 6d lies far down, among the s bands, which pull its lower mark down to −11.5 eV, and can pull its centre too, which comes out at −3.61 eV, so neither is given as a value.", "The highest energy at which K 3p holds most of the states is −12.89 eV, and the next band begins 0.80 eV above that.", "The remaining notes are on the crystal's structure and ground state.", "At its size, the gap in r²SCAN+rVV10 is typically 20 to 40% too narrow, by our tests, and can be under half the real one."]}, "run_times": {"this_property": ["Our DFT code, r²SCAN+rVV10 single point with density of states, 2 runs (11 atoms, 100 k-points, 648-point k-mesh for the density of states): 50 to 66 s each on 16 vCPUs (Intel Xeon).", "Of these, the runs added for the analysis of the shells (methods run: r²SCAN+rVV10) used 13 vCPU-minutes.", "Of these, the runs added for the analysis of the band edges (methods run: r²SCAN+rVV10) used 18 vCPU-minutes.", "A calculation may also rest on runs that weren't added for it."]}}